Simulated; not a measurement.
{"formula": "Mg2PdAu2", "space_group": "C2/m", "property": "orbital make-up of the electronic states", "method": {"name": "r²SCAN, with Löwdin's projections of the states", "program": "our DFT code", "known_error": "In our tests on 61 crystals, our DFT code and VASP agreed within 0.05 eV on a centre and 1 point on a share nine times in ten, but another choice of orbitals often changes a share by 10 to 60% of itself, and typically moves a centre by 0.1 eV, or by 0.3 for an early metal's d and 0.7 for a metal's p."}, "notes": ["Our DFT code projects the states on free atoms' orbitals, made orthogonal by Löwdin's method, and our own script averages over energy, so counts and shares are approximate.", "A shell's centre is the mean energy of the middle 80% of its filled states, over all its element's atoms, and its marks are the means around their 10% and 90% points. Its count includes its share of the bonds, so a formally empty shell has one too.", "Energies are from the Fermi level, and states are counted down to −12 eV. A shell may have gaps between its marks, so its centre is a mean and needn't be a level. Weight in a distant band can pull a mark far out, and the centre too.", "Densities of states are of both spins, and are converged to about 5%, except beside narrow peaks and in dips. Those at the Fermi level are averaged over about 0.1 eV, so beside a steep edge they take in its tail.", "These states are calculated without spin–orbit coupling, which would split Au 5d."], "caution": "Some of these results are doubtful; see the notes after them.", "structure": {"cell": {"a": 7.67, "b": 4.52, "c": 5.411, "beta": 116.92}, "sites": [["Mg", "4i", 0.3941, 0, 0.187], ["Pd", "2a", 0, 0, 0], ["Au", "4i", 0.2069, 0, 0.62]], "relaxed_in": "r²SCAN", "starting_structure": "a calculated one from the Alexandria database"}, "values": {"filled_shells": {"Pd 4d": {"electrons_per_atom": 9.7, "centre_eV": -2.82, "lower_mark_eV": -4.7, "upper_mark_eV": -1.8}, "Au 5d": {"electrons_per_atom": 9.8, "centre_eV": -4.84, "lower_mark_eV": -6.1, "upper_mark_eV": -3.1}}, "states_at_the_fermi_level_per_eV_per_atom": 0.24, "mean_states_per_eV_per_atom_in_ranges_from_the_fermi_level": {"−1.5 to 0 eV": 0.31, "−0.3 to 0 eV": 0.26, "0 to 0.3 eV": 0.24, "0 to 1.5 eV": 0.25}, "shares_at_the_fermi_level_percent": {"Pd 4d": 11, "Au 5d": 8, "the rest": 81}, "states_at_the_fermi_level_per_eV_per_atom_of_its_element": {"Pd 4d": 0.14, "Au 5d": 0.046}}, "ground_state": {"method": "r²SCAN", "program": "our DFT code", "energy_above_hull_meV_per_atom": 54, "magnetic_order": "none"}, "notes_on_the_results": {"notes": ["Within 1.5 eV of the Fermi level the density of states, per eV and atom and averaged over about 0.1 eV, is highest (0.40) at the lower end of that range. Within 1.5 eV of the Fermi level it is lowest (0.23) at +0.05 eV.", "The rest of the states lies in shells that aren't named, such as most elements' outer s, or in no orbital, as between the atoms. At the Fermi level it is so large that the named shells are a poor description. Most metals' empty p shells aren't projected on, so their neighbours' counts and shares take in part of that weight."]}, "run_times": {"this_property": ["Our DFT code, r²SCAN single point with density of states (5 atoms, 800 k-points, 4,046-point k-mesh for the density of states): 21 s on 16 vCPUs (AMD EPYC)."]}}